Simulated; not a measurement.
{"formula": "Ni3IrGa4", "space_group": "I4/mmm", "property": "Bader charges", "method": {"name": "r²SCAN, with Bader's analysis of the density", "program": "our DFT code", "known_error": "In our tests on over 100 crystals, our DFT code's and VASP's mean charges of an element differed by 0.01 e in the median, and by about 0.3 e at most, in perchlorates, where our DFT code's match a calculation with all the electrons."}, "notes": ["Sites are numbered by element in the order of the structure's list, and are given only where an element's atoms differ by 0.05 e or more.", "A Bader charge is not an oxidation state: in a salt it's usually smaller, and in an alloy it also counts how the atoms share the space.", "Our own script averages the atoms' charges, and gives any maximum of the density on a bond between two like atoms of a non-metal or metalloid to those atoms.", "Electrons between the atoms, as in an electride, count as an atom's unless the density has a maximum there.", "The values leave out spin–orbit coupling."], "caution": "The crystal's structure or ground state is in some doubt; see the notes after the results.", "values": {"mean_charges_e": {"Ni": -0.27, "Ir": -1.17, "Ga": 0.5}, "charges_of_unlike_sites_e": {"Ni1": -0.1, "Ni2": -0.35}, "mean_basin_volumes_Å3": {"Ni": 12.0, "Ir": 18.8, "Ga": 11.4}}, "structure": {"cell": {"a": 3.993, "c": 12.576}, "sites": [["Ni", "2a", 0, 0, 0], ["Ni", "4e", 0, 0, 0.2555], ["Ir", "2b", 0, 0, 0.5], ["Ga", "8g", 0, 0.5, 0.1304]], "relaxed_in": "r²SCAN", "starting_structure": "a calculated one from the Alexandria database"}, "ground_state": {"method": "r²SCAN", "program": "our DFT code", "energy_above_hull_meV_per_atom": 68, "magnetic_order": "ferromagnetic", "kind_of_order_is_decided_in_this_method": false}, "notes_on_the_results": {"notes": ["The remaining notes are on the crystal's structure and ground state.", "The magnetic order is undecided, since the lowest states are too close to rank with confidence. DFT often gives a metal weak moments that the real one lacks, so this one's may not be real."]}, "run_times": {"this_property": ["Our DFT code, r²SCAN single point with Bader charges (8 atoms, 972 k-points, spin-polarised): 1.9 min on 4 vCPUs (AMD EPYC)."]}}